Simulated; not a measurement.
{"formula": "In5S4", "space_group": "Pa-3", "property": "refractive index and optical absorption", "method": {"name": "r²SCAN+rVV10 by independent particles, moved to HSE06's gap, without excitons, local fields, phonons or spin–orbit coupling", "program": "dft", "known_error": "In our tests on 54 crystals with direct gaps over 1.2 eV, it missed the refractive index measured below the gap by 3% on average, while Abbe numbers were about a quarter too high, and absorption near the edge was often only half the measured."}, "caution": "Some of these results are doubtful; see the notes after them.", "values": {"refractive_index_at_long_wavelengths": 4.05, "electronic_permittivity": 16.4, "refractive_index_at_589_nm": 2.81, "abbe_number": null, "onset_of_direct_absorption_at_1_per_μm_eV": 0.67, "onset_above_band_gap_eV": 0.07, "onset_of_direct_absorption_at_10_per_μm_eV": 0.73, "direct_absorption_at_589_nm_per_μm": 3.9, "efficiency_of_an_ideal_solar_cell_0.5_μm_thick_by_direct_absorption_percent": 17.1}, "structure": {"cell": {"a": 12.439}, "sites": [["In", "8c", 0.0789, 0.0789, 0.0789], ["In", "8c", 0.2199, 0.2199, 0.2199], ["In", "24d", 0.0334, 0.5792, 0.728], ["S", "8c", 0.4224, 0.4224, 0.4224], ["S", "24d", 0.0854, 0.7284, 0.169]], "relaxed_in": "r²SCAN+rVV10", "starting_structure": "a calculated one from the Materials Project"}, "ground_state": {"method": "r²SCAN+rVV10", "program": "dft", "energy_above_hull_meV_per_atom": 94, "magnetic_order": "none"}, "notes_on_the_results": {"notes": ["Every transition is moved up by 0.25 eV, which makes the least direct gap 0.66 eV, as in HSE06. The band gap in HSE06 is 0.61 eV, and without phonons nothing is absorbed between the two.", "The transition across r²SCAN+rVV10's least direct gap, at Γ, is weak: its Kane energy 2|p|²/m is 0.07 eV, as a mean over polarisations. That is summed over the 3 transitions within about 0.03 eV of the lowest. The first transition at that point whose mean Kane energy is 1 eV or more lies 1.69 eV higher. But absorption is strong just above that gap, so the transition across the least direct gap doesn't describe the edge.", "Up to 8 eV, the mean ε₂, smoothed by 0.1 eV, has peaks of 26 at 0.9 eV and 13 at 3.5 eV.", "Light of 589 nm lies above the direct gap, so the index there is the real part of a complex one, which we haven't tested and which can change fast with the wavelength. The index rises by 0.7264 from 656 to 486 nm, for an Abbe number of 2.5, which doesn't count, since the crystal absorbs at or near those wavelengths.", "Sunlight (AM1.5G) offers 62.0 mA/cm² above the band gap of 0.61 eV, of which a film 500 nm thick on a mirror, with no reflection at its front, absorbs 55.3. With only the radiative loss of a perfect absorber with that gap, a film's efficiency would be 17.1%.", "The onsets share the error of HSE06's gap. In our tests on 27 semiconductors to which it gave under 1 eV, HSE06 missed the measured gap by 0.2 eV on average.", "The remaining notes are on the crystal's structure and ground state.", "The crystal's relaxation moved far from the starting structure.", "In r²SCAN+rVV10, a gap as narrow as this crystal's is often half the real one, or less."]}, "run_times": {"this_property": ["HSE06 single point with band energies (72 atoms, 4 k-points, bands at 2 k-points): 3.9 min on 32 vCPUs (Intel Xeon).", "r²SCAN+rVV10 single point with independent-particle optics (72 atoms, 3×3×3 k-mesh, 698 bands, k·p interpolation between the k-points): 78 s on 16 vCPUs (AMD EPYC).", "r²SCAN+rVV10 single point with independent-particle optics (72 atoms, 3×3×3 k-mesh, 1 k-point for the optics, 89 empty bands): 53 s on 16 vCPUs (AMD EPYC).", "Together these used 2.6 vCPU-hours."]}}